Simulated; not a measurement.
{"series": "recombinative desorption, as the reaction changes (crystal: GaN; face: (10-10); cover of the other sites: none; site: two bonded surface atoms; a guest atom: with one Si atom in the nearest like top site that isn't bonded to the site)", "what_changes": "the reaction", "about": "These values are gathered from the members' own records, and the series may have further members that aren't given here. A pair of members is compared in the methods that have both. The methods disagree on it if two put it in opposite orders, each by more than any stated margin, and it's otherwise too close to tell if one is within that margin. Signs are counted likewise. A percentage is null where the mean size is within the margin. Agreement between methods doesn't show that they're right.", "quantities": [{"quantity": "the barrier from the lowest earlier minimum on the surface to the saddle, in eV", "methods_and_checks": ["Plane-wave PAW DFT on slabs in the DFT code, with no zero-point terms. A learned potential proposed the structures, r²SCAN+rVV10 converged them, and any other method is a single point on those. This sort of step missed our check against measurements. Against 6 measured barriers to the desorption of H₂ from Si, Ge and diamond, and of HCl and HBr from Ge, with zero-point terms added and the lowest of our mechanisms for each, r²SCAN+rVV10 was off by 0.33 eV on average (15% of their mean size), and too high in 4. On the same structures the error was 0.34 eV (15%) in HSE06-D3(BJ), 0.43 eV (19%) in rev-vdW-DF2, 0.49 eV (21%) in RPBE. Of 8 differences over 0.3 eV between those cases, r²SCAN+rVV10 had the right sign in 8, and was off by 0.63 eV (39%) on average. Most of the references rest on desorption peaks with an assumed prefactor, and are uncertain by about 15%. The largest misses, on diamond, are each for one mechanism. RPBE has no dispersion term, so can put a state that dispersion binds, as it does a large adsorbed molecule, far too high. The methods' agreement is therefore also counted without it."], "members": [{"member": "CH₃* + H* → CH₄(g), at two bonded surface atoms (Ga–CH₃ and N–H)", "r²SCAN+rVV10": 2.38, "HSE06-D3(BJ)": 2.44, "rev-vdW-DF2": 2.33, "RPBE": 2.35, "ωB97M-V": 2.6}, {"member": "H* + H* → H₂(g), at two bonded surface atoms (Ga–H and N–H)", "r²SCAN+rVV10": 2.47, "HSE06-D3(BJ)": 2.53, "rev-vdW-DF2": 2.39, "RPBE": 2.4, "ωB97M-V": 2.68}], "agreement": {"margin": 0.03, "all methods but RPBE": {"on_each_member's_sign": {"agree": 2, "disagree": 0}, "on_each_pair's_order": {"agree": 1, "disagree": 0}}, "all methods": {"on_each_member's_sign": {"agree": 2, "disagree": 0}, "on_each_pair's_order": {"agree": 1, "disagree": 0}}, "HSE06-D3(BJ) against r²SCAN+rVV10": {"on_each_member's_sign": {"agree": 2, "disagree": 0}, "on_each_pair's_order": {"agree": 1, "disagree": 0}, "mean_difference": 0.06, "mean_absolute_difference_as_percent_of_the_mean_size": 2.5, "mean_absolute_difference_in_changes_between_members_as_percent_of_their_mean_size": 0.0}, "rev-vdW-DF2 against r²SCAN+rVV10": {"on_each_member's_sign": {"agree": 2, "disagree": 0}, "on_each_pair's_order": {"agree": 1, "disagree": 0}, "mean_difference": -0.065, "mean_absolute_difference_as_percent_of_the_mean_size": 2.7, "mean_absolute_difference_in_changes_between_members_as_percent_of_their_mean_size": 33.3}, "ωB97M-V against r²SCAN+rVV10": {"on_each_member's_sign": {"agree": 2, "disagree": 0}, "on_each_pair's_order": {"agree": 1, "disagree": 0}, "mean_difference": 0.215, "mean_absolute_difference_as_percent_of_the_mean_size": 8.9, "mean_absolute_difference_in_changes_between_members_as_percent_of_their_mean_size": 11.1}, "RPBE against r²SCAN+rVV10": {"on_each_member's_sign": {"agree": 2, "disagree": 0}, "on_each_pair's_order": {"agree": 1, "disagree": 0}, "mean_difference": -0.05, "mean_absolute_difference_as_percent_of_the_mean_size": 2.1, "mean_absolute_difference_in_changes_between_members_as_percent_of_their_mean_size": 44.4}}}, {"quantity": "the largest rise on the whole way from the reactants to the products, any desorption included, in eV", "methods_and_checks": ["Plane-wave PAW DFT on slabs in the DFT code, with no zero-point terms. A learned potential proposed the structures, r²SCAN+rVV10 converged them, and any other method is a single point on those. This sort of step missed our check against measurements. Against 6 measured barriers to the desorption of H₂ from Si, Ge and diamond, and of HCl and HBr from Ge, with zero-point terms added and the lowest of our mechanisms for each, r²SCAN+rVV10 was off by 0.33 eV on average (15% of their mean size), and too high in 4. On the same structures the error was 0.34 eV (15%) in HSE06-D3(BJ), 0.43 eV (19%) in rev-vdW-DF2, 0.49 eV (21%) in RPBE. Of 8 differences over 0.3 eV between those cases, r²SCAN+rVV10 had the right sign in 8, and was off by 0.63 eV (39%) on average. Most of the references rest on desorption peaks with an assumed prefactor, and are uncertain by about 15%. The largest misses, on diamond, are each for one mechanism. RPBE has no dispersion term, so can put a state that dispersion binds, as it does a large adsorbed molecule, far too high. The methods' agreement is therefore also counted without it."], "members": [{"member": "CH₃* + H* → CH₄(g), at two bonded surface atoms (Ga–CH₃ and N–H)", "r²SCAN+rVV10": 2.38, "HSE06-D3(BJ)": 2.44, "rev-vdW-DF2": 2.33, "RPBE": 2.35, "ωB97M-V": 2.6}, {"member": "H* + H* → H₂(g), at two bonded surface atoms (Ga–H and N–H)", "r²SCAN+rVV10": 2.47, "HSE06-D3(BJ)": 2.53, "rev-vdW-DF2": 2.39, "RPBE": 2.4, "ωB97M-V": 2.68}], "agreement": {"margin": 0.03, "all methods but RPBE": {"on_each_member's_sign": {"agree": 2, "disagree": 0}, "on_each_pair's_order": {"agree": 1, "disagree": 0}}, "all methods": {"on_each_member's_sign": {"agree": 2, "disagree": 0}, "on_each_pair's_order": {"agree": 1, "disagree": 0}}, "HSE06-D3(BJ) against r²SCAN+rVV10": {"on_each_member's_sign": {"agree": 2, "disagree": 0}, "on_each_pair's_order": {"agree": 1, "disagree": 0}, "mean_difference": 0.06, "mean_absolute_difference_as_percent_of_the_mean_size": 2.5, "mean_absolute_difference_in_changes_between_members_as_percent_of_their_mean_size": 0.0}, "rev-vdW-DF2 against r²SCAN+rVV10": {"on_each_member's_sign": {"agree": 2, "disagree": 0}, "on_each_pair's_order": {"agree": 1, "disagree": 0}, "mean_difference": -0.065, "mean_absolute_difference_as_percent_of_the_mean_size": 2.7, "mean_absolute_difference_in_changes_between_members_as_percent_of_their_mean_size": 33.3}, "ωB97M-V against r²SCAN+rVV10": {"on_each_member's_sign": {"agree": 2, "disagree": 0}, "on_each_pair's_order": {"agree": 1, "disagree": 0}, "mean_difference": 0.215, "mean_absolute_difference_as_percent_of_the_mean_size": 8.9, "mean_absolute_difference_in_changes_between_members_as_percent_of_their_mean_size": 11.1}, "RPBE against r²SCAN+rVV10": {"on_each_member's_sign": {"agree": 2, "disagree": 0}, "on_each_pair's_order": {"agree": 1, "disagree": 0}, "mean_difference": -0.05, "mean_absolute_difference_as_percent_of_the_mean_size": 2.1, "mean_absolute_difference_in_changes_between_members_as_percent_of_their_mean_size": 44.4}}}, {"quantity": "the reaction energy, in eV", "methods_and_checks": ["Plane-wave PAW DFT on slabs in the DFT code, with no zero-point terms. A learned potential proposed the structures, r²SCAN+rVV10 converged them, and any other method is a single point on those. This sort of step missed our check against measurements. Against 6 measured barriers to the desorption of H₂ from Si, Ge and diamond, and of HCl and HBr from Ge, with zero-point terms added and the lowest of our mechanisms for each, r²SCAN+rVV10 was off by 0.33 eV on average (15% of their mean size), and too high in 4. On the same structures the error was 0.34 eV (15%) in HSE06-D3(BJ), 0.43 eV (19%) in rev-vdW-DF2, 0.49 eV (21%) in RPBE. Of 8 differences over 0.3 eV between those cases, r²SCAN+rVV10 had the right sign in 8, and was off by 0.63 eV (39%) on average. Most of the references rest on desorption peaks with an assumed prefactor, and are uncertain by about 15%. The largest misses, on diamond, are each for one mechanism. RPBE has no dispersion term, so can put a state that dispersion binds, as it does a large adsorbed molecule, far too high. The methods' agreement is therefore also counted without it."], "members": [{"member": "CH₃* + H* → CH₄(g), at two bonded surface atoms (Ga–CH₃ and N–H)", "r²SCAN+rVV10": 1.67, "HSE06-D3(BJ)": 1.76, "rev-vdW-DF2": 1.51, "RPBE": 1.11, "ωB97M-V": 1.75}, {"member": "H* + H* → H₂(g), at two bonded surface atoms (Ga–H and N–H)", "r²SCAN+rVV10": 1.94, "HSE06-D3(BJ)": 2.02, "rev-vdW-DF2": 1.75, "RPBE": 1.57, "ωB97M-V": 2.02}], "agreement": {"margin": 0.03, "all methods but RPBE": {"on_each_member's_sign": {"agree": 2, "disagree": 0}, "on_each_pair's_order": {"agree": 1, "disagree": 0}}, "all methods": {"on_each_member's_sign": {"agree": 2, "disagree": 0}, "on_each_pair's_order": {"agree": 1, "disagree": 0}}, "HSE06-D3(BJ) against r²SCAN+rVV10": {"on_each_member's_sign": {"agree": 2, "disagree": 0}, "on_each_pair's_order": {"agree": 1, "disagree": 0}, "mean_difference": 0.085, "mean_absolute_difference_as_percent_of_the_mean_size": 4.7, "mean_absolute_difference_in_changes_between_members_as_percent_of_their_mean_size": 3.7}, "rev-vdW-DF2 against r²SCAN+rVV10": {"on_each_member's_sign": {"agree": 2, "disagree": 0}, "on_each_pair's_order": {"agree": 1, "disagree": 0}, "mean_difference": -0.175, "mean_absolute_difference_as_percent_of_the_mean_size": 9.7, "mean_absolute_difference_in_changes_between_members_as_percent_of_their_mean_size": 11.1}, "ωB97M-V against r²SCAN+rVV10": {"on_each_member's_sign": {"agree": 2, "disagree": 0}, "on_each_pair's_order": {"agree": 1, "disagree": 0}, "mean_difference": 0.08, "mean_absolute_difference_as_percent_of_the_mean_size": 4.4, "mean_absolute_difference_in_changes_between_members_as_percent_of_their_mean_size": 0.0}, "RPBE against r²SCAN+rVV10": {"on_each_member's_sign": {"agree": 2, "disagree": 0}, "on_each_pair's_order": {"agree": 1, "disagree": 0}, "mean_difference": -0.465, "mean_absolute_difference_as_percent_of_the_mean_size": 25.8, "mean_absolute_difference_in_changes_between_members_as_percent_of_their_mean_size": 70.4}}}]}